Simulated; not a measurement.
{"title": "First ligand exchange, on β-Si₃N₄(0001) with 6.0 NH₂ and 6.0 NH per nm²: Ge(OEt)₄ binds at N–H and loses OEt as EtOH", "sort": "first ligand exchange", "process": "Steps of this sort occur in a precursor's half-cycle of atomic layer deposition. These molecules and this surface are one of many combinations that were calculated for comparison, and need not be a working process.", "equation": "N–H* + Ge(OEt)₄ → N–Ge(OEt)₃* + EtOH", "notation": "A star marks what is bound to the surface. OEt is ethoxo.", "surface": "β-Si₃N₄(0001) with 6.0 NH₂ and 6.0 NH per nm²", "molecules": ["Ge(OEt)₄, tetraethoxygermane", "EtOH, ethanol"], "series": [{"series": "on several surfaces: Ge(OEt)₄ binds at X–H and loses OEt as EtOH", "what_changes": "the surface", "here": "β-Si₃N₄(0001) with 6.0 NH₂ and 6.0 NH per nm²"}, {"series": "on β-Si₃N₄(0001) with 6.0 NH₂ and 6.0 NH per nm²: M(OEt)₄ binds at N–H and loses OEt as EtOH", "what_changes": "the central atom M", "here": "Ge"}, {"series": "on β-Si₃N₄(0001) with 6.0 NH₂ and 6.0 NH per nm²: GeL₄ binds at N–H and loses L as HL", "what_changes": "the ligand L", "here": "OEt"}], "method": {"slab": "The slab was cut from the bulk crystal, with five atomic planes. Its lowest layers are held at the bulk's places, and their cut bonds are capped with H. Its top was annealed with the learned potential PET-MAD-S 1.6, and r²SCAN+rVV10 then chose among several forms. The cell has r²SCAN+rVV10's own lattice constants. The crystal's own narrow channels run straight through the slab, to its held back. For this record DFT relaxed all but the 60 held atoms of the slab's 159 (Si₄₅N₆₉H₄₅), in a periodic cell of 13.16 by 13.16 Å at 120° (1.50 nm²) that is 27.5 Å high. Any DFT that went into making the slab beforehand, as for its lattice constants, was done in our DFT code, another plane-wave PAW code.", "dft": "Plane-wave PAW DFT in VASP 6.6.1, with a cutoff of 500 eV, the Γ point alone, Gaussian smearing of 0.01 eV and a dipole correction. Each gas is one molecule in a box, at the same cutoff. The PAW datasets are VASP's C_GW_new, Ge_d, H_GW, N_GW_new, O_GW_new and Si, whose projectors are applied in real space on slabs. Structures were converged on r²SCAN+rVV10's own forces, to 0.03 eV/Å unless a doubt says otherwise, by our optimiser, in which a learned potential only chooses the next point. Each energy is then a single point from a fresh start, with its total moment held at a whole number. Where a closed shell on a slab had orbitals that polarise easily, or a narrow gap, a start with opposed moments was tried too, and a triplet if that won, if the gap was narrow or, in r²SCAN+rVV10, if one atom had filled and empty levels close together. A molecule with a small gap was tried at other total moments. Other methods began from r²SCAN+rVV10's moments, and on a slab kept an open shell's total. The lowest state is given, and that search can miss a lower one. The values in HSE06-D3(BJ), rev-vdW-DF2 and RPBE are such single points on r²SCAN+rVV10's structures, and not those methods' own minima or saddles. RPBE has no dispersion term, so can put a state that dispersion binds, as it does a large adsorbed molecule, far too high. Short launches in RPBE start each run, seed its spins, and print the charges of r²SCAN+rVV10's orbitals, which they then hold still. Their energies and forces, of which VASP can warn, aren't used.", "search": "Paths were searched with the potential PET-MAD (PET-MAD-S 1.6, learned from r²SCAN without spin), with D3(BJ) added. From 8 choices of reacting atoms it relaxed 344 poses with the bonds half made, tried to climb from 34 of them to saddles, and drove the bonds from 20 other starts, and found 39 paths, repeats included. The choices were of these sorts: at an NH₂ bonded to one Si, with that group's own hydrogen; at an NH bonded to two Si, with that group's own hydrogen; at an NH₂ bonded to one Si, whose proton is passed on by an NH bonded to two Si; at an NH bonded to two Si, whose proton is passed on by an NH₂ bonded to one Si. A second learned potential made 192 further searches for saddles and relaxed 200 poses of the adsorbed gas. The path that is given began as the second potential's proposal. 5 of the lowest paths were then tried in DFT. The record gives one that runs downhill from the gas if there is one, and otherwise the lowest, preferring those without side reactions. Each saddle has a negative curvature in DFT, and was followed down on both sides. A lower path, or another reaction altogether, may exist. Any barrier between the gas and the path's start wasn't searched for in DFT.", "clusters": "A value “on a cluster” is the slab's in HSE06-D3(BJ), plus the named method's less HSE06-D3(BJ)'s on C8H25GeNO4Si, which is cut from each structure around the reacting atoms, with H on its 3 cut bonds. A gas is its own cluster. Those runs are PySCF's, all-electron and scalar-relativistic (X2C), with density fitting and no counterpoise correction. The functionals are in x2c-TZVPPall with added diffuse functions, and the VV10 and rVV10 terms are evaluated on densities that were converged without them. Whatever the cluster leaves out, such as most of a molecule's binding by dispersion, stays the hybrid's. As a test of the cut, the change from r²SCAN+rVV10 to HSE06-D3(BJ) in the barrier differs by 0.01 eV between cluster and slab, or 2% of that value. In six other cases, ωB97M-V's values on a cluster lay a mean 0.07 eV (6%) from its values on the whole slab in our DFT code, mostly binding more, and 0.19 eV (25%) for one adsorption.", "zero_point_terms": "They are harmonic, from the vibrations of 12 atoms at and around the reacting bonds, with all the others held. Each is for r²SCAN+rVV10's own states, and needn't suit a method whose value is between others. None is given for a value whose free molecule isn't wholly among those atoms. DFT's are from central differences of 0.03 Å, which soften the turning of an X–H, so that a free H₂'s or HF's reads up to about 200i cm⁻¹. "}, "known_errors": ["This sort of step missed our check against measurements. Against 4 measured apparent activation energies, of silanes with silica's OH and of water with Al–CH₃, with zero-point terms added, r²SCAN+rVV10 was off by 0.27 eV on average (31% of their mean size), and too low in 2. On the same structures the error was 0.26 eV (30%) in HSE06-D3(BJ), 0.28 eV (33%) in rev-vdW-DF2, 0.48 eV (56%) in RPBE. Of 5 differences over 0.3 eV between those cases, r²SCAN+rVV10 had the right sign in 3, and was off by 0.45 eV (55%) on average. One reference was measured in supercritical CO₂, and one is our slope through two measured rates. No barrier of a metal precursor, or on a nitride, was checked. As a rough test of energies, one molecule's ligand exchanges in r²SCAN+rVV10 released this share of a whole cycle's measured heat, which includes the film's condensation: 72% for Al₂O₃. These checks, and any counts of repeated searches, are from calculations in our DFT code, another code. On our DFT code's structures for 81 cases, VASP's barriers and energies differed from that code's by a mean 0.016 eV in r²SCAN+rVV10 (1.4% of their mean size), by 0.009 eV or less in HSE06-D3(BJ) and RPBE (under 1%), and by 0.031 eV in rev-vdW-DF2 (3%). In the 38 quickest of 64 cases that were repeated whole, r²SCAN+rVV10's values differed by a median 0.013 eV (1%). But three of those searches ended with another path or site, and had values up to fourfold, or 1.5 eV, apart.", "In 97 random steps of this kind, searched with one potential, a second search with twice the tries found a path more than 0.1 eV lower, or one with no barrier, in 16, where barriers averaged 0.9 eV. Three slower ones hadn't ended, and neither search can find a mechanism that wasn't among its routes.", "In our DFT code, a finer k-mesh moved barriers and reaction energies by under 0.01 eV on average (under 1%), and by 0.17 eV at most.", "Energies are electronic ones, extrapolated to no smearing, with no zero-point, thermal or entropy terms and no spin–orbit coupling. They hold for this slab and coverage, and the slab's size wasn't varied for this case."], "reacting_bonds": {"site_and_mechanism": "at an NH₂ bonded to one Si, with that group's own hydrogen", "bonds_to_form": ["H137–O163", "Ge160–N134"], "bonds_to_break": ["N134–H137", "Ge160–O163"]}, "outcome": "One saddle was found on the path.", "values": [{"quantity": "barrier", "definition": "The energy of the saddle less that of the adsorbed complex. The path itself starts 0.12 eV above the latter, and no barrier between those two was calculated.", "eV": {"r²SCAN+rVV10": 0.6, "HSE06-D3(BJ)": 0.58, "rev-vdW-DF2": 0.52, "RPBE": 0.36, "ωB97M-V on a cluster": 0.69}, "agreement": "The slab's 3 methods with dispersion span 0.08 eV, or 13% of r²SCAN+rVV10's value.", "zero_point_term_to_add_eV": {"r²SCAN+rVV10": -0.14}}, {"quantity": "saddle's energy from the gas", "definition": "The energy of the saddle less that of the reactants apart. It's negative where the saddle lies below the gas's level.", "eV": {"r²SCAN+rVV10": -0.39, "HSE06-D3(BJ)": -0.31, "rev-vdW-DF2": -0.27, "RPBE": 1.5, "ωB97M-V on a cluster": -0.21}, "agreement": "The slab's 3 methods with dispersion agree on the sign, and span 0.12 eV, or 31% of r²SCAN+rVV10's value. RPBE, without dispersion, has the opposite sign to r²SCAN+rVV10."}, {"quantity": "reverse barrier", "definition": "The energy of the saddle less that of the path's end.", "eV": {"r²SCAN+rVV10": 0.48, "HSE06-D3(BJ)": 0.6, "rev-vdW-DF2": 0.45, "RPBE": 0.68, "ωB97M-V on a cluster": 0.7}, "agreement": "The slab's 3 methods with dispersion span 0.15 eV, or 31% of r²SCAN+rVV10's value.", "zero_point_term_to_add_eV": {"r²SCAN+rVV10": -0.1}}, {"quantity": "largest rise", "definition": "Each method's own largest rise from one state to a later one, between the reactants and the products, among the states that it calculated. In r²SCAN+rVV10 it's from the adsorbed complex to the saddle.", "eV": {"r²SCAN+rVV10": 0.6, "HSE06-D3(BJ)": 0.58, "rev-vdW-DF2": 0.52, "RPBE": 1.5, "ωB97M-V on a cluster": 0.69}, "agreement": "The slab's 3 methods with dispersion span 0.08 eV, or 13% of r²SCAN+rVV10's value.", "zero_point_term_to_add_eV": {"r²SCAN+rVV10": -0.14}}, {"quantity": "adsorption energy", "definition": "The energy of the adsorbed complex less that of the reactants apart. It's negative where the gas binds. In that state N134–Ge160 formed already, though none of the step's bonds has parted. Only places near the reacting sites were searched.", "eV": {"r²SCAN+rVV10": -1.0, "HSE06-D3(BJ)": -0.89, "rev-vdW-DF2": -0.79, "RPBE": 1.14, "ωB97M-V on a cluster": -0.9}, "agreement": "The slab's 3 methods with dispersion agree on the sign, and span 0.21 eV, or 21% of r²SCAN+rVV10's value. RPBE, without dispersion, has the opposite sign to r²SCAN+rVV10."}, {"quantity": "reaction energy", "definition": "The energy of the products apart less that of the reactants apart. It's negative where the step releases energy. The surface after was relaxed from this path's end, and may not be in its lowest form.", "eV": {"r²SCAN+rVV10": -0.45, "HSE06-D3(BJ)": -0.62, "rev-vdW-DF2": -0.39, "RPBE": 0.39, "ωB97M-V on a cluster": -0.56}, "agreement": "The slab's 3 methods with dispersion agree on the sign, and span 0.23 eV, or 51% of r²SCAN+rVV10's value. RPBE, without dispersion, has the opposite sign to r²SCAN+rVV10."}, {"quantity": "reaction energy to the lowest product found", "definition": "The same equation's energy, to the lowest product of a separate search over sites and conformers, which a learned potential proposed and DFT relaxed. No path to that product was calculated. This case's series take this value. Its route or site, before it relaxed: at an NH₂ bonded to one Si, with that group's own hydrogen. In it N134 is bonded to H140, Si86 and Ge160; Ge160 is bonded to O179, O187, O163 and N134.", "eV": {"r²SCAN+rVV10": -0.53, "HSE06-D3(BJ)": -0.7, "rev-vdW-DF2": -0.48, "RPBE": 0.31}, "agreement": "The slab's 3 methods with dispersion agree on the sign, and span 0.22 eV, or 42% of r²SCAN+rVV10's value. RPBE, without dispersion, has the opposite sign to r²SCAN+rVV10."}, {"quantity": "reaction energy before anything leaves", "definition": "The energy of the path's end less that of the reactants apart.", "eV": {"r²SCAN+rVV10": -0.88, "HSE06-D3(BJ)": -0.91, "rev-vdW-DF2": -0.72, "RPBE": 0.83, "ωB97M-V on a cluster": -0.91}, "agreement": "The slab's 3 methods with dispersion agree on the sign, and span 0.19 eV, or 22% of r²SCAN+rVV10's value. RPBE, without dispersion, has the opposite sign to r²SCAN+rVV10."}, {"quantity": "desorption energy of what leaves", "definition": "The energy of the products apart less that of the path's end. It includes the surface's relaxation afterwards, and no barrier to it was searched for.", "eV": {"r²SCAN+rVV10": 0.42, "HSE06-D3(BJ)": 0.3, "rev-vdW-DF2": 0.33, "RPBE": -0.44, "ωB97M-V on a cluster": 0.34}, "agreement": "The slab's 3 methods with dispersion agree on the sign, and span 0.12 eV, or 29% of r²SCAN+rVV10's value. RPBE, without dispersion, has the opposite sign to r²SCAN+rVV10."}], "rate_constants": {"about": "log₁₀ of rates in s⁻¹ over one saddle at one site, by harmonic transition-state theory. Each takes its method's energies, and r²SCAN+rVV10's quantum vibrations of the atoms that the zero-point terms cover, with those under 50 cm⁻¹ raised to that. The spread is that of the methods with dispersion. It isn't the whole error, since tunnelling, other paths, anharmonic motion and the other atoms' entropy are left out. None is given where a barrier is too low for the theory, or from a molecule that the method binds by under 3kT. They haven't been checked against measurements, and aren't rates of growth or etching.", "tables": [{"of": "From the adsorbed complex over the saddle. The molecule can desorb instead, so this doesn't rank gases by how readily they react.", "rates": [{"celsius": 100, "log10_per_second": {"r²SCAN+rVV10": 6.4, "HSE06-D3(BJ)": 6.7, "rev-vdW-DF2": 7.6, "RPBE": null, "ωB97M-V on a cluster": 5.2}, "spread_in_decades": 2.4}, {"celsius": 200, "log10_per_second": {"r²SCAN+rVV10": 7.8, "HSE06-D3(BJ)": 8.0, "rev-vdW-DF2": 8.7, "RPBE": null, "ωB97M-V on a cluster": 6.9}, "spread_in_decades": 1.8}, {"celsius": 300, "log10_per_second": {"r²SCAN+rVV10": 8.7, "HSE06-D3(BJ)": 8.9, "rev-vdW-DF2": 9.5, "RPBE": null, "ωB97M-V on a cluster": 7.9}, "spread_in_decades": 1.6}, {"celsius": 400, "log10_per_second": {"r²SCAN+rVV10": 9.3, "HSE06-D3(BJ)": 9.5, "rev-vdW-DF2": 10.0, "RPBE": null, "ωB97M-V on a cluster": 8.7}, "spread_in_decades": 1.3}]}, {"of": "Backwards from the path's end over the saddle. The molecule can desorb instead, so this doesn't rank gases by how readily they react.", "rates": [{"celsius": 100, "log10_per_second": {"r²SCAN+rVV10": 7.3, "HSE06-D3(BJ)": 5.7, "rev-vdW-DF2": 7.7, "RPBE": null, "ωB97M-V on a cluster": 4.3}, "spread_in_decades": 3.4}, {"celsius": 200, "log10_per_second": {"r²SCAN+rVV10": 8.4, "HSE06-D3(BJ)": 7.1, "rev-vdW-DF2": 8.7, "RPBE": null, "ωB97M-V on a cluster": 6.1}, "spread_in_decades": 2.6}, {"celsius": 300, "log10_per_second": {"r²SCAN+rVV10": 9.1, "HSE06-D3(BJ)": 8.1, "rev-vdW-DF2": 9.3, "RPBE": null, "ωB97M-V on a cluster": 7.2}, "spread_in_decades": 2.1}, {"celsius": 400, "log10_per_second": {"r²SCAN+rVV10": 9.6, "HSE06-D3(BJ)": 8.7, "rev-vdW-DF2": 9.8, "RPBE": null, "ωB97M-V on a cluster": 8.0}, "spread_in_decades": 1.8}]}]}, "notes": ["HSE06-D3(BJ)'s exact exchange is on VASP's coarser grid (PRECFOCK = Fast). "], "states": {"about": "All of these are r²SCAN+rVV10's, unless a key names another method. An atom's number is its place in the cell, and a bonded neighbour is any atom within about 1.3 times the sum of the covalent radii, which at a saddle can be a mere contact. Energies count from the surface before the step, with any arriving gas far away. An imaginary wavenumber is from DFT's curvature along a direction that the optimiser's model gave, so its size is roughly a lower limit. Stiff vibrations are the harmonic ones above 1300 cm⁻¹, of the atoms around the reacting bonds alone. A slab's gap and edges are those of the whole thin slab at its k-points, surface states and underside included, so they aren't the material's own. Where a molecule has no bound empty level, its LUMO is a state of its box. The dipole is the whole cell's, and is positive where its positive end is on top. Bader's charges are from VASP's smooth valence density, in basins that critic2 found, and in tests lay up to 0.23 e from those of our DFT code (about 6% of Si's, and 10% of H's). ", "in_order": [{"state": "the surface before the step", "is": "a minimum", "lengths_Å": {"N134–H137": 1.01}, "stiff_vibrations_per_cm": [1526, 3502, 3603], "bonded_neighbours_Å": {"N134": "H140 1.01, H137 1.01, Si86 1.73", "H137": "N134 1.01"}, "bader_charges_e": {"N134": -1.65, "H137": 0.41}, "gap_eV": {"r²SCAN+rVV10": 3.7, "HSE06-D3(BJ)": 4.14}, "band_edges_from_the_vacuum_eV": {"r²SCAN+rVV10": {"highest_filled": -4.24, "lowest_empty": -0.54}, "HSE06-D3(BJ)": {"highest_filled": -4.87, "lowest_empty": -0.73}}, "dipole_e_Å": 0.75}, {"state": "the arriving gas", "is": "a molecule of GeC₈H₂₀O₄", "lengths_Å": {"Ge160–O163": 1.76}, "stiff_vibrations_per_cm": [1379, 1497, 3015, 3060], "bonded_neighbours_Å": {"Ge160": "O179 1.76, O171 1.76, O187 1.76, O163 1.76", "O163": "C162 1.43, Ge160 1.76"}, "bader_charges_e": {"Ge160": 2.42, "O163": -1.18}, "homo_lumo_gap_eV": {"r²SCAN+rVV10": 6.22, "HSE06-D3(BJ)": 7.09}}, {"state": "the adsorbed complex", "is": "a minimum off the path, the lowest that was found with the gas whole, which may lie at another site", "energy_eV": -1.0, "lengths_Å": {"Ge160–O163": 1.79, "Ge160–N134": 2.01, "Ge160–H137": 2.42}, "stiff_vibrations_per_cm": [1375, 1499, 1541, 2975, 3014, 3384, 3467], "bonded_neighbours_Å": {"N134": "H137 1.02, H140 1.02, Si86 1.81, Ge160 2.01", "H137": "N134 1.02", "Ge160": "O163 1.79, O179 1.81, O187 1.84, O171 1.87, N134 2.01", "O163": "C162 1.42, Ge160 1.79"}, "bader_charges_e": {"N134": -1.61, "H137": 0.48, "Ge160": 2.43, "O163": -1.2, "sum over the atoms from the gas": -0.21}, "gap_eV": {"r²SCAN+rVV10": 3.97, "HSE06-D3(BJ)": 4.51}, "dipole_e_Å": 0.29}, {"state": "the path's start", "is": "a minimum", "energy_eV": -0.88, "lengths_Å": {"H137–O163": 2.33, "Ge160–N134": 2.03, "N134–H137": 1.02, "Ge160–O163": 1.85}}, {"state": "the saddle", "is": "a saddle", "energy_eV": -0.39, "lengths_Å": {"H137–O163": 1.27, "Ge160–N134": 1.91, "N134–H137": 1.24, "Ge160–O163": 2.19}, "angles_deg": {"N134–H137–O163": 142, "Ge160–O163–H137": 68, "H137–N134–Ge160": 80, "O163–Ge160–N134": 70}, "imaginary_wavenumber_per_cm": 931, "stiff_vibrations_per_cm": [1385, 1467, 1557, 1792, 2976, 3025, 3321], "bonded_neighbours_Å": {"N134": "H140 1.03, H137 1.24, Si86 1.77, Ge160 1.91", "H137": "N134 1.24", "Ge160": "O179 1.78, O187 1.78, O171 1.81, O163 2.19, N134 1.91", "O163": "C162 1.42, Ge160 2.19"}, "bader_charges_e": {"N134": -1.71, "H137": 0.55, "Ge160": 2.38, "O163": -1.2}, "gap_eV": {"r²SCAN+rVV10": 3.78, "HSE06-D3(BJ)": 4.27}, "dipole_e_Å": 0.54}, {"state": "the path's end", "is": "a minimum", "energy_eV": -0.88, "lengths_Å": {"H137–O163": 0.97, "Ge160–N134": 1.81, "N134–H137": 2.12, "Ge160–O163": 2.88}, "stiff_vibrations_per_cm": [1423, 1489, 2965, 3018, 3326, 3602], "bonded_neighbours_Å": {"N134": "H140 1.03, Si86 1.76, Ge160 1.81", "H137": "O163 0.97", "Ge160": "O179 1.77, O187 1.78, O171 1.78, N134 1.81", "O163": "H137 0.97, C162 1.42"}, "bader_charges_e": {"N134": -1.75, "H137": 0.64, "Ge160": 2.35, "O163": -1.21}, "gap_eV": {"r²SCAN+rVV10": 3.64, "HSE06-D3(BJ)": 4.09}, "dipole_e_Å": 0.75}, {"state": "the surface after the step", "is": "a minimum", "lengths_Å": {"Ge160–N134": 1.79}, "stiff_vibrations_per_cm": [3336], "bonded_neighbours_Å": {"N134": "H140 1.02, Si86 1.74, Ge160 1.79", "Ge160": "O179 1.77, O187 1.77, O171 1.77, N134 1.79"}, "bader_charges_e": {"N134": -1.77, "Ge160": 2.36}, "gap_eV": {"r²SCAN+rVV10": 3.71, "HSE06-D3(BJ)": 4.14}, "band_edges_from_the_vacuum_eV": {"r²SCAN+rVV10": {"highest_filled": -4.26, "lowest_empty": -0.56}, "HSE06-D3(BJ)": {"highest_filled": -4.85, "lowest_empty": -0.71}}, "dipole_e_Å": 0.74}, {"state": "the leaving gas", "is": "a molecule of C₂H₆O", "lengths_Å": {"H137–O163": 0.96}, "stiff_vibrations_per_cm": [1429, 1511, 2962, 2994, 3808], "bonded_neighbours_Å": {"H137": "O163 0.96", "O163": "H137 0.96, C162 1.43"}, "bader_charges_e": {"H137": 0.61, "O163": -1.18}, "homo_lumo_gap_eV": {"r²SCAN+rVV10": 6.29, "HSE06-D3(BJ)": 6.94}}]}, "structures": {"about": "Positions in Å of the reacting groups and the atoms that hold them, with the vacuum along +z. The slab is periodic in its plane, so two bonded atoms may be printed a cell apart. The minima and saddles are r²SCAN+rVV10's.", "the path's start": "Si86 1.51 9.85 12.96; N134 1.88 8.87 14.44; H137 2.72 8.31 14.27; H140 1.13 8.17 14.49; Ge160 2.17 9.67 16.28; C161 5.11 7.41 17.20; C162 4.24 7.80 16.02; O163 3.94 9.19 16.05; H164 6.00 8.05 17.25; H165 4.55 7.53 18.13; H166 5.43 6.37 17.12; H167 4.77 7.58 15.08; H168 3.33 7.19 16.03; C169 -1.69 10.77 17.07; C170 -0.18 10.86 17.18; O171 0.41 10.21 16.06; H172 -2.16 11.32 17.89; H173 -2.02 9.73 17.13; H174 -2.04 11.19 16.12; H175 0.13 11.91 17.22; H176 0.16 10.40 18.12; C177 3.61 10.95 19.01; C178 3.78 11.55 17.63; O179 2.64 11.33 16.80; H180 3.52 9.87 18.95; H181 2.71 11.35 19.49; H182 4.47 11.19 19.64; H183 3.88 12.64 17.69; H184 4.68 11.15 17.15; C185 0.96 6.23 17.93; C186 0.65 7.66 17.54; O187 1.86 8.40 17.51; H188 1.65 5.78 17.21; H189 0.05 5.63 17.96; H190 1.43 6.20 18.92; H191 0.13 7.69 16.57; H192 -0.05 8.11 18.27", "the saddle": "Si86 1.52 9.84 12.98; N134 1.93 8.91 14.44; H137 3.09 8.78 14.85; H140 1.56 7.96 14.33; Ge160 1.74 9.57 16.22; C161 5.03 7.98 17.72; C162 4.35 7.75 16.38; O163 3.81 8.96 15.87; H164 5.83 8.73 17.63; H165 4.31 8.32 18.46; H166 5.48 7.04 18.08; H167 5.07 7.37 15.65; H168 3.56 7.00 16.49; C169 -2.07 10.81 17.04; C170 -0.56 10.78 17.17; O171 0.00 10.05 16.08; H172 -2.50 11.43 17.83; H173 -2.48 9.80 17.13; H174 -2.36 11.21 16.07; H175 -0.17 11.80 17.18; H176 -0.27 10.32 18.13; C177 2.96 11.04 19.06; C178 3.41 11.33 17.64; O179 2.35 11.17 16.70; H180 2.63 10.00 19.15; H181 2.13 11.69 19.34; H182 3.78 11.21 19.76; H183 3.73 12.38 17.55; H184 4.26 10.70 17.36; C185 0.82 6.12 18.04; C186 0.46 7.47 17.46; O187 1.64 8.28 17.44; H188 1.58 5.63 17.42; H189 -0.06 5.47 18.08; H190 1.22 6.23 19.05; H191 0.04 7.36 16.45; H192 -0.32 7.96 18.07", "the path's end": "Si86 1.52 9.82 13.01; N134 2.00 8.94 14.46; H137 3.84 8.40 15.35; H140 1.75 7.95 14.35; Ge160 1.57 9.55 16.11; C161 5.19 7.85 18.22; C162 4.73 7.46 16.84; O163 4.30 8.65 16.17; H164 5.99 8.60 18.17; H165 4.36 8.28 18.79; H166 5.57 6.98 18.76; H167 5.55 6.99 16.27; H168 3.90 6.75 16.90; C169 -2.12 11.12 16.89; C170 -0.66 10.83 17.15; O171 -0.15 10.03 16.09; H172 -2.51 11.79 17.66; H173 -2.71 10.20 16.91; H174 -2.25 11.59 15.92; H175 -0.10 11.77 17.22; H176 -0.53 10.31 18.12; C177 2.49 11.07 19.02; C178 3.26 11.16 17.72; O179 2.41 11.04 16.57; H180 2.04 10.08 19.13; H181 1.71 11.83 19.07; H182 3.17 11.23 19.86; H183 3.73 12.15 17.62; H184 4.05 10.41 17.67; C185 1.00 6.07 18.00; C186 0.55 7.40 17.43; O187 1.69 8.26 17.33; H188 1.73 5.60 17.33; H189 0.15 5.40 18.13; H190 1.48 6.21 18.97; H191 0.08 7.24 16.45; H192 -0.21 7.86 18.08"}, "run_times": ["search for the step's paths with the learned potential PET-MAD and D3(BJ) (192 atoms): 18,163 s on 16 vCPUs (AMD EPYC).", "first guesses at the step's saddles with the learned potential PET-MAD and D3(BJ) (192 atoms): 936 s on 16 vCPUs (Intel Xeon).", "searches for saddles and their ends with a learned potential, and not DFT, 3 runs (192 atoms): 56 to 724 s each on one shared H100.", "relaxations with a learned potential, and not DFT, 2 runs (183 to 192 atoms): 38 to 70 s each on one shared H100.", "checks of the proposed structures with the learned potential PET-MAD and D3(BJ), 2 runs (192 atoms): 89 to 1,725 s each on 8 vCPUs (AMD EPYC).", "search for the lowest product with the learned potential PET-MAD and D3(BJ) (192 atoms): 970 s on 16 vCPUs (AMD EPYC).", "single points of a molecule or a capped cluster in HSE06-D3(BJ), ωB97M-V, r²SCAN+rVV10, in a triple-zeta basis, in PySCF, 2 runs (7 to 9 atoms): 21 to 29 s each on 8 vCPUs (Intel Xeon).", "single points of a molecule or a capped cluster in HSE06-D3(BJ), ωB97M-V, r²SCAN+rVV10, in a triple-zeta basis, in PySCF, 5 runs (31 to 40 atoms): 241 to 543 s each on 16 vCPUs (AMD EPYC, Intel Xeon)."]}